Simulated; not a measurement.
{"formula": "SrScIrO6", "space_group": "P312", "property": "orbital make-up of the electronic states", "method": {"name": "r²SCAN, with Löwdin's projections of the states", "program": "our DFT code", "known_error": "In our tests on 61 crystals, our DFT code and VASP agreed within 0.05 eV on a centre and 1 point on a share nine times in ten, but another choice of orbitals often changes a share by 10 to 60% of itself, and typically moves a centre by 0.1 eV, or by 0.3 for an early metal's d and 0.7 for a metal's p."}, "notes": ["Our DFT code projects the states on free atoms' orbitals, made orthogonal by Löwdin's method, and our own script averages over energy, so counts and shares are approximate.", "A shell's centre is the mean energy of the middle 80% of its filled states, over all its element's atoms, and its marks are the means around their 10% and 90% points. Its count includes its share of the bonds, so a formally empty shell has one too.", "What a shell has below the lowest energy that is counted, as in the 2s bands of N, O and F, is left out, so its count can be short.", "Energies are from the Fermi level, and states are counted down to −12 eV. A shell may have gaps between its marks, so its centre is a mean and needn't be a level. Weight in a distant band can pull a mark far out, and the centre too.", "Densities of states are of both spins, and are converged to about 5%, except beside narrow peaks and in dips. Those at the Fermi level are averaged over about 0.1 eV, so beside a steep edge they take in its tail.", "The rest of the states lies in shells that aren't named, such as most elements' outer s, or in no orbital, as between the atoms. Most metals' empty p shells aren't projected on, so their neighbours' counts and shares take in part of that weight.", "The empty d shell of Sr is projected on for the shares, and not for the counts.", "The d shells of Sr and Sc are wide enough to take in part of the neighbours' states, so their weight in the filled states and at the Fermi level can be too high.", "These states are calculated without spin–orbit coupling, which would split Ir 5d.", "The remaining notes are on the crystal's structure and ground state.", "Without a U, r²SCAN can turn an insulating oxide or halide with moments into a metal.", "The magnetic orders were compared without spin–orbit coupling, which is strong on Ir, and can change which is lowest.", "r²SCAN can give a metal moments that are too large, or that the real one lacks, and can choose the wrong order."], "caution": "The crystal's structure or ground state is in some doubt; see the notes after the results.", "structure": {"cell": {"a": 5.303, "c": 5.278}, "sites": [["Sr", "1a", 0, 0, 0], ["Sc", "1d", "1/3", "2/3", 0.5], ["Ir", "1f", "2/3", "1/3", 0.5], ["O", "6l", 0.3852, 0.0274, 0.7041]], "relaxed_in": "r²SCAN", "starting_structure": "a calculated one from the Alexandria database"}, "values": {"filled_shells": {"Sc 3d": {"electrons_per_atom": 1.2, "centre_eV": -3.16, "lower_mark_eV": -6.1, "upper_mark_eV": -1.3}, "Ir 5d": {"electrons_per_atom": 5.8, "centre_eV": -5.81, "lower_mark_eV": -6.7, "upper_mark_eV": -1.2}, "O 2p": {"electrons_per_atom": 4.9, "centre_eV": -2.76, "lower_mark_eV": -6.0, "upper_mark_eV": -1.1}}, "states_at_the_fermi_level_per_eV_per_atom": 0.52, "mean_states_per_eV_per_atom_in_ranges_from_the_fermi_level": {"−1.5 to 0 eV": 0.5, "−0.3 to 0 eV": 0.44, "0 to 0.3 eV": 0.37, "0 to 1.5 eV": 0.3}, "shares_at_the_fermi_level_percent": {"O 2p": 61, "Ir 5d": 33, "Sr 4d": 1, "Sc 3d": 1, "the rest": 2}, "states_at_the_fermi_level_per_eV_per_atom_of_its_element": {"Sr 4d": 0.067, "Sc 3d": 0.063, "Ir 5d": 1.55, "O 2p": 0.47}}, "ground_state": {"method": "r²SCAN", "program": "our DFT code", "energy_above_hull_meV_per_atom": 92, "magnetic_order": "ferromagnetic"}, "notes_on_the_results": {"notes": ["Within 1.5 eV of the Fermi level the density of states, per eV and atom and averaged over about 0.1 eV, is highest (1.26) at the lower end of that range. Within 1.5 eV of the Fermi level it is lowest (0.000) at the upper end of that range.", "The remaining notes are on the crystal's structure and ground state.", "The Ir ions lie on a symmetry axis and, by a rough count from the net moment, may have their d level partly filled. Uniform strains that split it led to no clearly lower state, but no run started from a Jahn–Teller distortion that alternates from ion to ion. So r²SCAN could have missed a gap that needs such a distortion, or an order of the orbitals or charges."]}, "run_times": {"this_property": ["Our DFT code, r²SCAN single point with density of states, 2 runs (9 atoms, 448 k-points, 2,548-point k-mesh for the density of states, spin-polarised): 41 to 42 s each on 16 vCPUs (AMD EPYC).", "Of these, the runs added for the analysis of the shells (methods run: r²SCAN) used 11 vCPU-minutes.", "Of these, the runs added for the analysis of the Fermi level (methods run: r²SCAN) used 11 vCPU-minutes.", "A calculation may also rest on runs that weren't added for it."]}}